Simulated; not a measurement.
{"what": "The passage of one Y atom through monolayer 1H-MoSe₂ with two neighbouring empty Se columns.", "series": ["Metals through monolayer 1H-MoSe₂ with two neighbouring empty Se columns (the metal changes)", "Y through openings in monolayer 1H-MoSe₂ (the opening changes)"], "method": "Plane-wave PAW DFT in our DFT code, with a smooth cutoff about 450 eV, Gaussian smearing of 0.01 eV, a dipole correction and a search for lower electronic states at each minimum and top. Structures, and every value that names no other method, are from r²SCAN+rVV10 on Γ alone, at its own lattice constant. The values of HSE06+rVV10, rev-vdW-DF2, RPBE are single points at those structures, and not their own minima or saddles. HSE06's rVV10 has our DFT code's own fitted damping. RPBE has no dispersion. Each value under energies includes the change that r²SCAN+rVV10 gave on a Γ-centred 3×3 k-mesh. The periodic cell is neutral, with one guest, and the sheet free-standing, with no substrate, metal film or field. Energies are static, with no zero-point or thermal terms, and with collinear spin and no spin–orbit coupling.", "search": "The learned potential PET-MAD-S 1.6 proposed the structures: it dropped the atom on up to ten spots of each face (or of one, where they're alike) and put it at 16 random places in the sheet, all within 3.1 Å of the defect's middle, and relaxed 14 ways through, of which 3 had their minima relaxed in DFT. The minima and tops given here were then relaxed in r²SCAN+rVV10, with every atom free and the cell fixed, the tops by a climbing elastic band. The atom was also dropped into the widest channel in r²SCAN+rVV10 itself. The path is the lowest over all those hops, which may be joined through copies by symmetry. Hops that looked far lower than the highest weren't climbed. No path was tried on which the atom stays behind in place of one of the sheet's, so a lower route may exist.", "lab_check": "The barriers are unchecked, as we found no measured one for a metal's passage through a known opening. Against related measurements, mostly on supported sheets or bulk crystals, r²SCAN+rVV10 missed two of our marks. Taking a top under the free atom's energy plus 0.3 eV as passable, it gave 4 of 5 reported outcomes (3 of them inferred with DFT's help), but not the only one that was blocked, Au at bilayer silica. For K on graphene it gave a binding 46% (0.46 eV) stronger, and a height just over 7% lower, than those on graphite, against marks of 25% and 7%. It met our marks on 6 bond lengths in graphene's holes (1.2% off on average; 4 are EXAFS fits of N-doped carbon powders) and on adatoms' sites and magnetism (5 of 6 right, but not Co's site).", "known_errors": "The search can miss a lower path or minimum. A second one, with other random starts and twice the effort, moved 5 of 58 random cases' barriers by over 0.1 eV: one down by 0.4 eV (53%), and four up by 8 to 14%. Another learned potential led DFT to a barrier over 0.1 eV lower in 2 of 27 (by 4 to 5%), and to such a deeper minimum in 1 of 28 (by 7% of its binding). Cells about twice as large moved 10 barriers by 0.05 eV on average (1.5% of their mean, but 45% of the smallest), and their binding energies by up to 7%, though the cases that depend most on the k-mesh weren't among them. In 4 cases VASP, on the same structures, differed by up to 0.02 eV in the barrier (at most 8%) and up to 0.13 eV in the binding energy (29% of that one).", "definitions": "A minimum counts if the guest has pulled none of the sheet's atoms from its place and lies within 3.9 Å of the defect's axis, or else only where no other was found. A landing is the lowest such one that an atom dropped from that side relaxed into, which can lie within the sheet, or at which the proposed paths stopped at over 2.2 Å from the middle on that side, if the way from there has the same top. A barrier is the path's top over that landing, so it leaves out the energy to get away again afterwards. The binding energy is the free atom's and the empty sheet's, less that of the deepest minimum that counts, which needn't lie on the path. A height is over the sheet's middle plane, as that lies about the atom. The solid metal is hcp Y.", "empty_sheet": {"cell": "Mo27Se50", "unstrained_lattice_constant_A": 3.304, "faces_are_alike": true, "widest_straight_channel_radius_to_the_nuclei_A": 2.0, "cell_moment_muB": {"r²SCAN+rVV10": 0.0, "HSE06+rVV10": 0.0, "rev-vdW-DF2": 0.0, "RPBE": 0.0}, "highest_filled_and_lowest_empty_level_from_the_upper_vacuum_eV": {"r²SCAN+rVV10": [-5.41, -4.77], "HSE06+rVV10": [-5.7, -4.52]}, "about": "This is the lowest form that was found from starts near the plain cut. One whose atoms have hopped to other sites could be lower.", "largest_move_as_the_opening_relaxed_A": 1.86}, "free_atom_moment_muB": {"r²SCAN+rVV10": 1.0, "HSE06+rVV10": 1.0, "rev-vdW-DF2": 1.0, "RPBE": 1.0}, "outcome": "A trap lies on the path, out of which the atom has to climb about 0.9 eV in r²SCAN+rVV10, more than the barrier from above. The highest hop stays outside the sheet, on one face, so the crossing itself is easier than the barrier. In r²SCAN+rVV10 the opening holds the atom 4.1 eV more tightly than the perfect sheet does, so getting away costs more than passing.", "energies": {"barrier_from_above_eV": {"r²SCAN+rVV10": 0.74, "HSE06+rVV10": 0.73, "rev-vdW-DF2": 0.64, "RPBE": 0.64}, "binding_energy_eV": {"r²SCAN+rVV10": 6.3, "HSE06+rVV10": 6.52, "rev-vdW-DF2": 5.93, "RPBE": 5.09}, "top_over_the_free_atom_eV": {"r²SCAN+rVV10": -5.34, "HSE06+rVV10": -5.58, "rev-vdW-DF2": -5.15, "RPBE": -4.34}, "top_over_the_deepest_minimum_eV": {"r²SCAN+rVV10": 0.96, "HSE06+rVV10": 0.94, "rev-vdW-DF2": 0.78, "RPBE": 0.75}, "deepest_minimum_over_the_solid_metal_eV": {"r²SCAN+rVV10": -1.96}, "top_over_the_solid_metal_eV": {"r²SCAN+rVV10": -1.0}, "deepest_minimum_over_an_adatom_on_the_perfect_sheet_eV": {"r²SCAN+rVV10": -4.14, "HSE06+rVV10": -4.44, "rev-vdW-DF2": -3.89, "RPBE": -3.69}, "top_over_an_adatom_on_the_perfect_sheet_eV": {"r²SCAN+rVV10": -3.18, "HSE06+rVV10": -3.5, "rev-vdW-DF2": -3.11, "RPBE": -2.94}}, "agreement": {"barrier_from_above": "The 4 functionals span 0.10 eV (14% of r²SCAN+rVV10's value), and agree on the sign.", "binding_energy": "The 4 functionals span 1.43 eV (23% of r²SCAN+rVV10's value), and agree on the sign.", "top_over_the_free_atom": "The 4 functionals span 1.24 eV (23% of r²SCAN+rVV10's value), and agree on the sign."}, "landing_from_above": {"height_A": 2.27, "nearest_neighbours_A": {"Mo": [2.81, 3.07, 3.1], "Se": [2.83, 2.88, 3.21]}, "guest_hirshfeld_moment_muB": 0.01, "guest_bader_charge_e": 1.63, "sheet_bonds_opened": ["Mo–Mo from 2.52 to 3.28 Å", "Mo–Se from 2.53 to 3.65 Å", "Mo–Mo from 2.69 to 3.91 Å"], "sheet_bonds_made": ["Mo–Mo from 3.89 to 2.66 Å", "Mo–Se from 4.20 to 2.63 Å"], "largest_move_of_a_sheet_atom_A": 1.47, "cell_moment_muB": {"r²SCAN+rVV10": 1.0, "HSE06+rVV10": 1.0, "rev-vdW-DF2": 1.0, "RPBE": 1.0}, "highest_filled_and_lowest_empty_level_from_the_upper_vacuum_eV": {"r²SCAN+rVV10": [-4.66, -4.04], "HSE06+rVV10": [-5.03, -3.92]}}, "deepest_minimum": {"height_A": 2.39, "nearest_neighbours_A": {"Se": [2.71, 2.77, 2.82, 3.27], "Mo": [2.9, 3.07, 3.49]}, "guest_hirshfeld_moment_muB": 0.01, "guest_bader_charge_e": 1.73, "sheet_bonds_opened": ["Mo–Mo from 2.52 to 3.41 Å", "Mo–Mo from 2.70 to 4.09 Å"], "sheet_bonds_made": ["Mo–Mo from 3.89 to 2.37 Å"], "largest_move_of_a_sheet_atom_A": 1.3, "cell_moment_muB": {"r²SCAN+rVV10": 1.0, "HSE06+rVV10": 1.0, "rev-vdW-DF2": 1.0, "RPBE": 1.0}, "highest_filled_and_lowest_empty_level_from_the_upper_vacuum_eV": {"r²SCAN+rVV10": [-4.67, -4.25], "HSE06+rVV10": [-4.97, -4.16]}}, "top_of_the_path": {"height_A": 2.44, "nearest_neighbours_A": {"Se": [2.67, 2.82], "Mo": [2.77, 3.0, 3.57]}, "guest_hirshfeld_moment_muB": 0.1, "guest_bader_charge_e": 1.58, "sheet_bonds_opened": ["Mo–Mo from 2.52 to 3.28 Å", "Mo–Se from 2.53 to 3.86 Å", "Mo–Mo from 2.69 to 3.83 Å"], "sheet_bonds_made": ["Mo–Mo from 3.89 to 2.68 Å", "Mo–Se from 4.20 to 2.55 Å"], "largest_move_of_a_sheet_atom_A": 1.63, "cell_moment_muB": {"r²SCAN+rVV10": 1.0, "HSE06+rVV10": 1.0, "rev-vdW-DF2": 1.0, "RPBE": 1.0}, "highest_filled_and_lowest_empty_level_from_the_upper_vacuum_eV": {"r²SCAN+rVV10": [-4.61, -4.34], "HSE06+rVV10": [-4.93, -4.26]}, "energy_of_bending_the_sheet_alone_eV": 0.81}, "path": {"about": "From above to below, in r²SCAN+rVV10, without the finer mesh. Energies count from the landing from above, and the images' include the smearing's entropy.", "steps": [{"minimum_eV": 0.0, "height_A": 2.27, "nearest_neighbours_A": {"Mo": [2.81, 3.07, 3.1], "Se": [2.83, 2.88, 3.21]}}, {"hop": "climbed", "top_eV": 0.73, "images_height_A": [2.27, 2.37, 2.44, 2.36, 2.29, 2.32, 2.42], "images_eV": [0.0, 0.3, 0.73, 0.53, 0.03, 0.24, 0.33], "images_cell_moment_muB": [1.0, 1.0, 1.0, 1.0, 1.0, 1.0, 3.0], "its_dips_relaxed": [{"minimum_eV": 0.0, "height_A": 2.27, "nearest_neighbours_A": {"Mo": [2.81, 3.07, 3.1], "Se": [2.83, 2.89, 3.21]}}]}, {"minimum_eV": 0.33, "height_A": 2.42, "nearest_neighbours_A": {"Se": [2.73, 2.78, 2.84], "Mo": [2.92, 3.1, 3.21]}}, {"hop": "climbed", "top_eV": 0.71, "images_height_A": [2.42, 2.42, 2.41, 2.4, 2.39], "images_eV": [0.33, 0.71, 0.45, -0.07, -0.23], "images_cell_moment_muB": [3.0, 3.0, 1.0, 1.0, 1.0]}, {"minimum_eV": -0.23, "height_A": 2.39, "nearest_neighbours_A": {"Se": [2.71, 2.77, 2.82, 3.27], "Mo": [2.9, 3.07, 3.49]}}, {"hop": "climbed", "top_eV": 0.7, "images_height_A": [2.39, 2.3, 2.13, 1.91, 1.66, 1.24, 0.49, 0.0], "images_eV": [-0.23, 0.23, 0.07, 0.03, 0.7, 0.59, 0.43, 0.19], "images_cell_moment_muB": [1.0, 1.0, 1.0, 1.0, 1.0, 1.0, 1.0, 1.0], "its_dips_relaxed": [{"minimum_eV": -0.01, "height_A": 1.99, "nearest_neighbours_A": {"Mo": [2.78, 3.41, 3.49], "Se": [2.8, 2.9, 2.93, 3.06, 3.15]}}]}, {"minimum_eV": 0.19, "height_A": 0.0, "nearest_neighbours_A": {"Mo": [2.82, 2.93, 3.05, 3.31], "Se": [2.95, 2.95, 3.0, 3.0, 3.21, 3.21]}}, {"hop": "a copy of another by symmetry", "top_eV": 0.7, "images_height_A": [-0.0, -0.49, -1.24, -1.66, -1.91, -2.13, -2.3, -2.39], "images_eV": [0.19, 0.43, 0.59, 0.7, 0.03, 0.07, 0.23, -0.23], "images_cell_moment_muB": [1.0, 1.0, 1.0, 1.0, 1.0, 1.0, 1.0, 1.0], "its_dips_relaxed": [{"minimum_eV": -0.01, "height_A": -1.99, "nearest_neighbours_A": {"Mo": [2.78, 3.41, 3.49], "Se": [2.8, 2.9, 2.93, 3.06, 3.15]}}]}, {"minimum_eV": -0.23, "height_A": -2.39, "nearest_neighbours_A": {"Se": [2.71, 2.77, 2.82, 3.27], "Mo": [2.9, 3.07, 3.49]}}, {"hop": "climbed", "top_eV": 0.71, "images_height_A": [-2.39, -2.4, -2.41, -2.42, -2.42], "images_eV": [-0.23, -0.09, 0.45, 0.71, 0.33], "images_cell_moment_muB": [1.0, 1.0, 3.0, 3.0, 3.0]}, {"minimum_eV": 0.33, "height_A": -2.42, "nearest_neighbours_A": {"Se": [2.73, 2.78, 2.84], "Mo": [2.92, 3.1, 3.21]}}, {"hop": "a copy of another by symmetry", "top_eV": 0.73, "images_height_A": [-2.42, -2.32, -2.29, -2.36, -2.44, -2.37, -2.27], "images_eV": [0.33, 0.24, 0.03, 0.53, 0.73, 0.3, 0.0], "images_cell_moment_muB": [3.0, 1.0, 1.0, 1.0, 1.0, 1.0, 1.0], "its_dips_relaxed": [{"minimum_eV": 0.0, "height_A": -2.27, "nearest_neighbours_A": {"Mo": [2.81, 3.07, 3.1], "Se": [2.83, 2.89, 3.21]}}]}, {"minimum_eV": 0.0, "height_A": -2.27, "nearest_neighbours_A": {"Mo": [2.81, 3.07, 3.1], "Se": [2.83, 2.88, 3.21]}}], "crosses_this_far_from_the_axis_A": 2.0, "higher_paths_tops_eV": [2.45, 2.46]}, "structures": {"about": "Cartesian positions in Å, from r²SCAN+rVV10, of the guest and of 24 of the sheet's atoms about its way.", "cell": [[14.866, 8.583, 0.0], [-14.866, 8.583, 0.0], [0.0, 0.0, 17.0]], "empty": ["Mo 2.14 -0.85 0.00", "Se 3.93 -1.35 1.68", "Se 3.93 -1.35 -1.68", "Se -3.90 1.49 1.64", "Se -3.90 1.49 -1.64", "Mo -0.38 -0.86 0.00", "Mo -2.23 2.57 0.00", "Se -2.41 4.35 1.70", "Se -2.41 4.35 -1.70", "Mo 0.11 2.32 0.00", "Se 0.83 0.56 1.72", "Se 0.83 0.56 -1.72", "Mo -0.78 5.26 0.00", "Se 0.81 4.11 1.64", "Se 0.81 4.11 -1.64", "Mo 4.16 2.47 0.00", "Mo -2.32 -3.28 0.00", "Se -0.70 -4.23 1.68", "Se -0.70 -4.23 -1.68", "Mo 0.88 -3.24 0.00", "Se 2.47 -4.24 -1.67", "Mo -3.90 -0.42 0.00", "Se -2.21 -1.35 1.67", "Se -2.21 -1.35 -1.67"], "landing_from_above": ["Y 0.58 -1.14 2.17", "Mo 2.17 -0.99 -0.14", "Se 3.96 -1.48 1.62", "Se 4.05 -1.43 -1.71", "Se -4.03 1.50 1.66", "Se -4.04 1.49 -1.67", "Mo -0.91 0.13 -0.19", "Mo -2.36 2.35 -0.01", "Se -2.45 4.24 1.66", "Se -2.44 4.24 -1.67", "Mo 0.40 2.28 0.00", "Se 2.15 1.18 1.49", "Se 0.96 0.53 -1.82", "Mo -0.83 5.19 0.00", "Se 0.74 4.15 1.69", "Se 0.79 4.11 -1.65", "Mo 4.09 2.36 0.17", "Mo -2.32 -3.15 -0.03", "Se -0.65 -4.06 1.65", "Se -0.68 -4.14 -1.67", "Mo 1.09 -3.23 -0.06", "Se 2.56 -4.31 -1.75", "Mo -4.02 -0.38 0.00", "Se -2.20 -1.16 1.63", "Se -2.34 -1.24 -1.75"], "deepest_minimum": ["Y -1.42 1.28 2.40", "Mo 2.86 0.22 -0.04", "Se 4.09 -1.24 1.61", "Se 4.08 -1.23 -1.70", "Se -4.07 1.51 1.65", "Se -3.99 1.46 -1.66", "Mo -0.30 -1.06 0.07", "Mo -2.33 2.52 -0.05", "Se -2.43 4.31 1.69", "Se -2.42 4.35 -1.71", "Mo 0.16 2.27 -0.04", "Se 1.09 0.49 1.74", "Se 0.89 0.41 -1.68", "Mo -0.81 5.23 0.01", "Se 0.78 4.08 1.64", "Se 0.78 4.11 -1.66", "Mo 4.23 2.15 -0.03", "Mo -2.41 -3.30 0.07", "Se -0.79 -4.28 1.74", "Se -0.83 -4.26 -1.65", "Mo 0.63 -3.21 0.03", "Se 2.39 -4.11 -1.64", "Mo -3.96 -0.41 0.03", "Se -2.21 -1.36 1.79", "Se -2.18 -1.36 -1.58"], "top_of_the_path": ["Y -0.15 0.55 2.32", "Mo 2.16 -0.98 0.06", "Se 4.01 -1.46 1.72", "Se 3.97 -1.43 -1.60", "Se -4.00 1.45 1.67", "Se -4.01 1.49 -1.67", "Mo -0.92 0.10 -0.31", "Mo -2.34 2.35 0.01", "Se -2.44 4.25 1.68", "Se -2.44 4.24 -1.66", "Mo 0.42 2.34 -0.02", "Se 2.29 1.26 1.50", "Se 1.09 0.52 -1.74", "Mo -0.82 5.20 0.00", "Se 0.75 4.17 1.70", "Se 0.80 4.16 -1.68", "Mo 4.12 2.37 0.11", "Mo -2.36 -3.21 -0.07", "Se -0.71 -4.13 1.62", "Se -0.64 -4.14 -1.65", "Mo 1.07 -3.16 0.05", "Se 2.51 -4.25 -1.65", "Mo -4.01 -0.40 -0.04", "Se -2.18 -1.24 1.51", "Se -2.38 -1.32 -1.81"]}, "run_times": ["relaxation with r²SCAN+rVV10 in our DFT code (3 atoms): 7 s on 8 vCPUs (AMD EPYC).", "starting structures, relaxed by the learned potential PET-MAD-S 1.6 (77 atoms): 75 s on 4 vCPUs (AMD EPYC).", "r²SCAN+rVV10 relaxations in our DFT code, with searches for lower electronic states, 34 runs (77 to 78 atoms): 185 to 3,925 s each on 16 vCPUs (AMD EPYC, AMD EPYC 9755, Intel Xeon, Intel Xeon 6975P-C).", "a search for resting places and paths, by the learned potential PET-MAD-S 1.6 (78 atoms): 2,230 s on 8 vCPUs (AMD EPYC).", "r²SCAN+rVV10 climbing elastic band in our DFT code, with a search for lower electronic states at its top, 9 runs (78 atoms): 2,396 to 7,166 s each on 16 vCPUs (AMD EPYC, AMD EPYC 9755, Intel Xeon).", "single points in our DFT code, with searches for lower electronic states, by r²SCAN+rVV10, rev-vdW-DF2, RPBE, 5 runs (1 to 78 atoms): 77 to 2,357 s each on 16 vCPUs (AMD EPYC, Intel Xeon).", "HSE06+rVV10 single point in our DFT code, started from r²SCAN+rVV10's, with searches for lower electronic states, 3 runs (78 atoms): 54 to 126 s each on one H100.", "single points in our DFT code, with searches for lower electronic states, by r²SCAN+rVV10 (77 atoms): 601 s on 16 vCPUs (Intel Xeon).", "HSE06+rVV10 single point in our DFT code, started from r²SCAN+rVV10's, with searches for lower electronic states, 2 runs (1 to 77 atoms): 18 to 102 s each on one H200.", "r²SCAN+rVV10 relaxation of the solid metal in our DFT code (2 atoms): 39 s on 8 vCPUs (AMD EPYC)."]}